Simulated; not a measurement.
{"formula": "MgNi2Ga3", "space_group": "Cmcm", "property": "relaxed structure and formation energy", "method": {"name": "r²SCAN", "program": "dft", "known_error": "On alloys and other crystals with few anions or none in our tests, it missed measured formation enthalpies by 0.05 eV per atom and volumes by 1.5% on average. Its competing phases and elements may have used any of our builds. Put on one zero, their energies agreed within 0.13 meV per atom in nine of ten, but about one magnetic run in fifty ended in another state."}, "notes": ["A learned potential took the relaxation's first steps, and DFT finished it. No distortion of lower symmetry was looked for, except any that an order of spins or orbitals brings, so the crystal may be unstable against one.", "The hull is built from a list of measured and predicted phases of these elements, in the same method. Most of those were relaxed by a learned potential and then loosely by DFT, which in a few left the potential's cell as it was.", "In our tests the cohesive energies of 22 transition metals missed by 0.4 eV per atom on average, and a compound carries its elements' errors in proportion.", "The states at the Fermi level are averaged over about 0.1 eV.", "A label such as Ga1 counts that element's sites, in the structure's order.", "The formation energy is relative to hcp Mg, ferromagnetic fcc Ni and α-Ga.", "Our list of phases has no other structure of this formula, so none was compared."], "structure": {"cell": {"a": 8.665, "b": 8.105, "c": 5.082}, "sites": [["Mg", "4c", 0, 0.0958, 0.25], ["Ni", "8e", 0.2624, 0, 0], ["Ga", "4c", 0, 0.5025, 0.25], ["Ga", "8g", 0.1803, 0.7646, 0.25]], "relaxed_in": "r²SCAN", "before_relaxation": {"source": "a calculated one from the Alexandria database", "space_group": "Cmcm", "cell": {"a": 8.663, "b": 8.193, "c": 5.14}, "sites": [["Mg", "4c", 0, 0.0936, 0.25], ["Ni", "8e", 0.2614, 0, 0], ["Ga", "4c", 0, 0.4625, 0.25], ["Ga", "8g", 0.1744, 0.7597, 0.25]]}}, "values": {"formation_energy_eV_per_atom": -0.306, "energy_above_hull_meV_per_atom": 80, "cohesive_energy_eV_per_atom": 3.56, "band_gap_eV": 0.0, "states_at_fermi_level_per_eV_per_atom": 0.4, "unenhanced_sommerfeld_coefficient_mJ_per_K2_per_mol_of_atoms": 0.94, "density_g_per_cm3": 6.53, "volume_Å3_per_atom": 14.87, "magnetic_order": "none", "dimensions_of_bonding": 3, "is_polar": false, "nearest_neighbours_Å": {"Ni–Ga": 2.4, "Mg–Ni": 2.72}, "neighbours": {"Mg": "4 Ni at 2.72 Å, 2 Mg at 2.98 Å and 9 Ga at 3.09 to 3.30 Å", "Ni": "6 Ga (2 at 2.40, 2 at 2.42 and 2 at 2.54 Å), 2 Ni at 2.54 Å and 2 Mg at 2.72 Å", "Ga1": "4 Ni at 2.42 Å, 4 Ga (2 at 2.54 and 2 at 2.64 Å) and 1 Mg at 3.30 Å", "Ga2": "4 Ni (2 at 2.40 and 2 at 2.54 Å), 4 Ga (1 at 2.64, 2 at 2.82 and 1 at 3.13 Å) and 4 Mg (1 at 3.09, 1 at 3.11 and 2 at 3.19 Å)"}, "lowest_mixture_of_other_formulas": [{"formula": "Mg2Ni2Ga3", "space_group": "C2/m", "share_of_atoms": 0.583, "formation_energy_eV_per_atom": -0.358, "structure_is_from": "OQMD"}, {"formula": "Ni2Ga3", "space_group": "P-3m1", "share_of_atoms": 0.417, "formation_energy_eV_per_atom": -0.426, "structure_is_from": "the Materials Project"}], "energy_above_that_mixture_meV_per_atom": 80}, "notes_on_the_results": {"notes": ["The relaxed crystal is itself among the listed phases, one built by analogy with a form of CaNi₂Ga₃.", "No lower state came from starting with parallel or opposed spins."]}, "run_times": {"relaxation_and_ground_state": ["The learned potential PET-OMat, first guess at the structure, which DFT may not use (12 atoms): 11 s on 4 vCPUs (AMD EPYC).", "r²SCAN single point, 8 runs (12 atoms): from 13 s (48 k-points, spin-polarised) to 34 s (180 k-points, spin-polarised, light settings) on 4 vCPUs (Intel Xeon), summing to 3.3 min.", "r²SCAN single point, 3 runs (spin-polarised, light settings): from 8 s (12 atoms, 180 k-points) to 9 s (24 atoms, 90 k-points) on 16 vCPUs (AMD EPYC), summing to 26 s.", "r²SCAN relaxation, 2 runs (12 atoms): 12 s (240 k-points, 8 steps) and 12 s (480 k-points, 4 steps) on 16 vCPUs (AMD EPYC).", "r²SCAN single point with band energies (12 atoms, 250 k-points, bands at 222 k-points): 13 s on 16 vCPUs (AMD EPYC).", "Together these used 31 vCPU-minutes."]}}